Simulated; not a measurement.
{"formula": "Ca2Rh2In", "space_group": "Immm", "property": "electric field gradients and quadrupole couplings", "method": {"name": "r²SCAN", "program": "dft", "known_error": "In our tests on 74 crystals, 83 quadrupole couplings of various elements lay typically 10% from the measured ones, and within 25% four times in five, though small ones can be far off."}, "notes": ["The gradients are for atoms at rest. Vzz is the tensor's principal value of largest size. A coupling is the size of eQVzz/h, for the isotope's tabulated quadrupole moment Q (Stone, IAEA, INDC(NDS)-0833, 2021).", "Spin–orbit coupling is left out, which can move the gradients at and beside In. In our tests it moved some heavy elements' by next to nothing, and Bi's in Bi₂Se₃ by over half."], "caution": "Some of these results are doubtful; see the notes after them.", "values": {"sites": {"Ca": {"Vzz_1e21_V_per_m2": -2.74, "asymmetry": 0.51, "isotope": "43Ca", "quadrupole_coupling_size_MHz": 2.7, "highest_NQR_line_MHz": 0.563}, "Rh": {"Vzz_1e21_V_per_m2": -6.6, "asymmetry": 0.08}, "In": {"Vzz_1e21_V_per_m2": 21.7, "asymmetry": 0.4, "Vzz_axis": "along c", "isotope": "115In", "quadrupole_coupling_size_MHz": 405, "highest_NQR_line_MHz": 66.5}}}, "structure": {"cell": {"a": 4.248, "b": 5.875, "c": 8.786}, "sites": [["Ca", "4i", 0, 0, 0.296], ["Rh", "4g", 0, 0.2809, 0], ["In", "2b", 0, 0.5, 0.5]], "relaxed_in": "r²SCAN", "starting_structure": "a calculated one from the Open Quantum Materials Database"}, "ground_state": {"method": "r²SCAN", "program": "dft", "energy_above_hull_meV_per_atom": 0, "magnetic_order": "none"}, "notes_on_the_results": {"notes": ["By Löwdin's projections, In's p orbital along the axis of Vzz holds 0.68 electrons, and the two across it 0.78 each on average. These counts move charge from anions to cations, so they compare only between sites with like neighbours, and to about 0.03 electron. In our tests an imbalance of under 0.2 electron followed the gradient poorly.", "At Ca and Rh, a coarser mesh of k-points may change the gradient by up to a quarter, or by 0.04 × 10²¹ V/m² where it is small."]}, "run_times": {"this_property": ["r²SCAN single point with electric field gradients (5 atoms, 4,000 k-points): 18 s on 16 vCPUs (AMD EPYC).", "r²SCAN single point with electric field gradients (5 atoms, 1,728 k-points): 36 s on 4 vCPUs (AMD EPYC).", "r²SCAN single point (5 atoms, 864 k-points): 28 s on 4 vCPUs (AMD EPYC).", "Together these used 9.1 vCPU-minutes."]}}